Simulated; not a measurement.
{"formula": "CsScS2", "space_group": "R-3m", "property": "band gap", "method": {"name": "HSE06, without phonons or spin–orbit coupling, but for the values that name the coupling", "program": "dft", "known_error": "In our tests on 150 semiconductors to which it gave 1 to 4 eV, HSE06 missed the measured gap by 0.3 eV on average, and was up to about 1 eV too narrow in ionic ones."}, "notes": ["HSE06's band edges were sought on its k-mesh, at points where the ground state's bands lie at or near their edges, and where its own levels pointed to a narrower gap. So a place that symmetry doesn't fix is usually taken from those bands, and is only rough.", "Coordinates of k are in the reciprocal axes of the conventional cell."], "structure": {"cell": {"a": 3.854, "c": 23.783}, "sites": [["Cs", "3a", 0, 0, 0], ["Sc", "3b", 0, 0, 0.5], ["S", "6c", 0, 0, 0.2249]], "relaxed_in": "r²SCAN+rVV10", "starting_structure": "a calculated one from the Alexandria database"}, "values": {"band_gap_eV": 2.58, "gap_type": "indirect", "valence_top_at": "Γ", "conduction_bottom_at": "zone-boundary point k = (0, 0.5, 1)", "least_direct_gap_eV": 3.45, "least_direct_gap_at": "near k = (0.3, 0, 1.25)", "band_gap_with_spin_orbit_eV": 2.55}, "ground_state": {"method": "r²SCAN+rVV10", "program": "dft", "energy_above_hull_meV_per_atom": 0, "band_gap_eV": 1.93, "magnetic_order": "none"}, "notes_on_the_results": {"notes": ["The gap with spin–orbit coupling is HSE06's, less the 0.03 eV that the coupling takes from the gap in r²SCAN on this structure."]}, "run_times": {"this_property": ["HSE06 single point with band energies (4 atoms, 100 k-points, bands at 3 k-points): 7 s on 16 vCPUs (Intel Xeon).", "r²SCAN single point, 2 runs (4 atoms): 4 s (100 k-points) and 4 s (400 k-points) on 4 vCPUs (AMD EPYC).", "r²SCAN single point with band energies, 2 runs (4 atoms, 100 k-points): 4 s (bands at 80 k-points) and 4 s (bands at 39 k-points) on 4 vCPUs (AMD EPYC).", "r²SCAN+SOC single point with band energies (4 atoms, 100 k-points, with a search for the band edges over many further k-points): 5 s on 16 vCPUs (Intel Xeon).", "Together these used 4.3 vCPU-minutes.", "Of these, the runs added for a study of the band edges with spin–orbit coupling (methods run: r²SCAN, r²SCAN+SOC) used 2.4 vCPU-minutes.", "A calculation may also rest on runs that weren't added for it."]}}